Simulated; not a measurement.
{"property": "capture of carriers at a defect's level", "host": "wurtzite GaN", "formula": "GaN", "space_group": "P6_3mc", "defect": "Mn on a site of Ga next to an interstitial N", "symbol": "Mn_Ga–N_i", "level": "(+2/+1)", "method": "Every value is calculated by DFT, and not measured, in our plane-wave PAW DFT code. Each is under its method's name: the screened hybrid HSE06; DD-r²SCAN, which is r²SCAN with a share of 1/ε∞ = 0.184 of unscreened exact exchange; the middle-range hybrid HISS; or plain r²SCAN, whose gap is too narrow. The cell has 156 sites, on r²SCAN's lattice, with one mean-value k-point and smooth cutoffs centred on 480 eV (HSE06 and HISS) and 510 eV (DD-r²SCAN and r²SCAN). Each charge's start came from a search of many sites, shapes and spins in r²SCAN and HSE06, on an earlier build. HSE06 relaxed those starts. To find two states that a downhill path joins, one charge's structure is then given the other charge and relaxed. Each method relaxed both states at those spins, and followed each along the line through the minima, with closed shells kept unpolarised. Lower electronic states were searched for at both minima's structures, and not at the other points. The points take a looser SCF tolerance than the default, which moved a test's energy by under 0.2 meV. Where the carrier leaves its orbital on the defect, the difference of the two curves is extended as a straight line. Levels have Kumagai and Oba's correction (Phys. Rev. B 89, 195205), and count from that method's own band edges. The ions beyond the cell are added, as a second vibration that a point charge displaces, to the relaxation energies, Huang–Rhys factors, light, barriers and cross-sections. Cross-sections follow Alkauskas, Yan and Van de Walle (Phys. Rev. B 90, 075202), on each method's anharmonic curves. All take HSE06's electron–phonon coupling with the bands within 26 meV of the edge, uncorrected for the cell's charge, and a point charge's Sommerfeld factor at HSE06's harmonic mean mass. That analysis is by our own code. There is no spin–orbit coupling, dispersion term, vibrational entropy or narrowing of the gap by vibrations.", "lab_check": {"result": "This kind missed most of the marks that were set before it was compared with measurements. Only its levels passed. The figures are HSE06's, mostly for Si, Ge and GaN, and no gate oxide or silicon nitride was checked.", "levels": "Passed in HSE06 and DD-r²SCAN, and missed in the other two. 55 of 57 were found, and missed by 0.13 eV on average (10% of the gap), and by up to 0.67. DD-r²SCAN's missed by 0.13, HISS's by 0.18 and r²SCAN's by 0.28. Differences within a host missed by 0.14 eV, which is 90% of their mean size, though those over 0.2 eV had the right sign in 93% of pairs. The only three in oxides (Ga₂O₃ and ZnO) were all about 0.4 eV too shallow (34 to 71% of their depth). HSE06's gaps of GaN and AlN are 8% too narrow, and the other hybrids' 5 to 16% too wide. Oxides' gaps may be further off.", "relaxation_energies": "Missed. 20 were too large by 0.17 eV on average (53% of the measured mean), as an offset and not a factor, and the other hybrids' were larger still. In GaN about 0.07 eV of that comes from how the measured ones are defined. Changes within a host were good to 28%, and those over 0.1 eV had the right sign in 96% of pairs. Ten phonon energies were 37% too low, largely as they leave out the ions beyond the cell.", "light": "Missed. All 16 energies were too low, by 0.45 eV on average (17%; DD-r²SCAN's missed by 12% and HISS's by 11%) and by up to 1.3 in ZnO, though changes over 0.2 eV within a host all had the right sign. Ten widths in GaN were within 11% on average, but their order was unreliable.", "cross_sections": "Missed badly. 30 of 44 got a value. The 16 that release under three times their relaxation energy were off by a median factor of 10, and by up to 10⁵. The other 14 were off by a median factor of about 6,000, and by up to 10¹⁰ or more, nearly all too low, as were all 7 at attractive centres.", "barriers": "Missed. The cross-sections' own had a value for only 11, which missed by 0.02 eV on average, or as much as their size. Of the 16 classical barriers on the curves, 8 were under 0.1 eV, and the rest were 0.12 to 2.3 eV. So a high barrier or a small cross-section here doesn't show that the real capture is slow."}, "known_error": "A random sample, of 69 levels of 25 defects, was repeated in HSE06 in a cell about twice as large, at one k-point. In gaps over 2 eV the levels moved by 0.3% of the gap on average, the relaxation energies by 1.5% of their mean and the barriers by 5% of theirs. In narrower gaps those were 1.3%, 7% and 27%, the last mostly in a few cases. Cross-sections typically moved under twofold, but at worst by over 10⁵ (in Ge). By the later, fuller set of those repeats, about one in nine distances between the minima, and one in seven Huang–Rhys factors, moved by 10% or more. Searching 26 crossings in all coordinates changed their barriers by about 20% of their mean, and lowered 5 by over 0.1 eV. In a small cell, VASP's HSE06 repeated 172 sums of the two relaxation energies to 0.3% of their mean in the wider gaps, and to 0.5% in the narrower. In one more it ended in another electronic state, and was 55% higher. A barrier that rests on an extended curve is rough. Searching 61 defects again, with three times the random moves, found a lower state at 7 of their 183 stable charges (4%).", "definitions": "Q is the mass-weighted distance along the straight line from the higher charge's minimum (x = 0) to the lower's (x = 1). A charge's relaxation energy is its energy at the other's structure above its own minimum. Its phonon energy is from the cell's curvature along Q about that minimum, and its Huang–Rhys factor counts the phonons in its relaxation. A barrier on the curves is the least classical energy at which the two states meet, with the carrier at its band's edge. Tunnelling or a crossing off the line can make a real activation energy far lower, and a repulsive centre's field adds to it. Marcus's is (released − λ)²/4λ, for the mean relaxation energy λ, where the two are within twofold. A capture is inverted if it releases more than the final charge's relaxation energy. Light's energies are vertical ones, between the level and that band's edge. They're given where they lie in the gap and both charges keep the carrier on the defect, and don't show that it glows. A width is at half height, for a Gaussian. It takes one vibration along the line for all those in the cell, and so is narrower than they would give wherever soft and stiff ones both take part. A cross-section is for direct capture by many phonons alone, into one final structure, and is the coefficient over √(3kT/m), with the density-of-states mass. It leaves out capture through excited or hydrogen-like states, other vibrations, Auger capture and light, so a real one can be far larger. The carrier is taken to be in its band, though many oxides trap holes by themselves. A host's atom between the sites, with an empty site beside it, has sometimes just swung aside by about 1 Å, with its bonds whole. A small v is a vacancy.", "notes_with_values_in_HSE06_unless_they_name_another_method": ["Some of these results are doubtful; see the notes after them."], "band_gap_eV": {"HSE06": 3.21, "DD-r²SCAN": 3.69, "HISS": 4.06, "r²SCAN": 2.36}, "level_above_valence_band_eV": {"HSE06": 0.48, "DD-r²SCAN": 0.63, "HISS": 0.45, "r²SCAN": 0.38}, "distance_between_the_minima_u½Å": {"HSE06": 1.6, "DD-r²SCAN": 1.62, "HISS": 1.65, "r²SCAN": 1.33}, "longest_move_of_an_atom_Å": {"HSE06": 0.15, "DD-r²SCAN": 0.15, "HISS": 0.15, "r²SCAN": 0.1}, "part_of_each_relaxation_energy_from_ions_beyond_the_cell_eV": 0.14, "states": [{"charge": 2, "net_spin_μB": 1, "structure_in_HSE06": "One Mn lies 0.56 Å from a 4-fold site of Ga, with 4 N at 1.61 to 1.90 Å. One N lies 0.90 Å from a 4-fold site of N, with 1 N at 1.22 Å and 1 Mn at 1.61 Å. Those two atoms are 1.61 Å apart.", "relaxation_energy_eV": {"HSE06": 0.57, "DD-r²SCAN": 0.55, "HISS": 0.56, "r²SCAN": 0.49}, "phonon_energy_meV": {"HSE06": 39, "DD-r²SCAN": 38, "HISS": 38, "r²SCAN": 42}, "Huang_Rhys_factor": {"HSE06": 12.0, "DD-r²SCAN": 12.0, "HISS": 13.0, "r²SCAN": 9.9}}, {"charge": 1, "net_spin_μB": 2, "structure_in_HSE06": "One Mn lies 0.59 Å from a 4-fold site of Ga, with 4 N at 1.62 to 1.98 Å. One N lies 0.93 Å from a 4-fold site of N, with 1 N at 1.25 Å and 1 Mn at 1.62 Å. Those two atoms are 1.62 Å apart.", "relaxation_energy_eV": {"HSE06": 0.63, "DD-r²SCAN": 0.64, "HISS": 0.69, "r²SCAN": 0.52}, "phonon_energy_meV": {"HSE06": 40, "DD-r²SCAN": 40, "HISS": 41, "r²SCAN": 42}, "Huang_Rhys_factor": {"HSE06": 14.0, "DD-r²SCAN": 14.0, "HISS": 15.0, "r²SCAN": 11.0}}], "electron_capture": {"reaction": "Mn_Ga–N_i(+2) + e⁻ → Mn_Ga–N_i(+1)", "centre": "attractive", "energy_released_eV": {"HSE06": 2.73, "DD-r²SCAN": 3.06, "HISS": 3.61, "r²SCAN": 1.99}, "barrier_rests_on_an_extended_curve_in": "DD-r²SCAN and HISS", "barrier_on_the_curves_eV": {"DD-r²SCAN": "over 2.5", "HISS": "over 2.5"}, "Marcus's_barrier_eV": {"HSE06": 1.89, "DD-r²SCAN": "over 2.5", "HISS": "over 2.5", "r²SCAN": 1.08}, "emitted_light_eV": {"HSE06": 2.1, "DD-r²SCAN": 2.42, "HISS": 2.92, "r²SCAN": 1.46}, "its_width_at_0_K_eV": {"HSE06": 0.43, "DD-r²SCAN": 0.43, "HISS": 0.45, "r²SCAN": 0.4}, "absorbed_light_that_frees_the_carrier_eV": {"DD-r²SCAN": 3.61}, "doubts_on_the_cross_section": "In HSE06 the capture releases over three times its relaxation energy, where one vibration gives far too little, and other routes usually take over. An attractive centre often captures much faster through its hydrogen-like states.", "direct_multiphonon_cross_section_at_300_K_cm²": {"HSE06": "under 1e-24", "DD-r²SCAN": "under 1e-24", "HISS": "under 1e-24", "r²SCAN": 1.4e-21}, "in_HSE06": {"coupling_eV_per_u½Å": 0.029, "coupling_taken_at": "Mn_Ga–N_i(+1)", "Sommerfeld_factor_at_300_K": 15.0}}, "hole_capture": {"reaction": "Mn_Ga–N_i(+1) + h⁺ → Mn_Ga–N_i(+2)", "centre": "repulsive", "energy_released_eV": {"HSE06": 0.48, "DD-r²SCAN": 0.63, "HISS": 0.45, "r²SCAN": 0.38}, "barrier_rests_on_an_extended_curve_in": "DD-r²SCAN", "barrier_on_the_curves_eV": {"HSE06": 0.0, "DD-r²SCAN": 0.0, "HISS": 0.01, "r²SCAN": 0.01}, "Marcus's_barrier_eV": {"HSE06": 0.01, "DD-r²SCAN": 0.0, "HISS": 0.01, "r²SCAN": 0.01}, "emitted_light_eV": {"DD-r²SCAN": 0.08}, "absorbed_light_that_frees_the_carrier_eV": {"HSE06": 1.11, "DD-r²SCAN": 1.27, "HISS": 1.14, "r²SCAN": 0.9}, "direct_multiphonon_cross_section_at_300_K_cm²": {"HSE06": 1.3e-16, "DD-r²SCAN": 1.6e-16, "HISS": 1.3e-16, "r²SCAN": 8.3e-17}, "its_range_among_the_hybrids_in_decades": 0.1, "in_HSE06": {"coupling_eV_per_u½Å": 0.054, "coupling_taken_at": "Mn_Ga–N_i(+2)", "Sommerfeld_factor_at_300_K": 0.0056, "coefficient_at_300_K_cm³_per_s": 1.3e-09, "cross_section_cm²": {"150 K": 3.2e-17, "450 K": 2.2e-16}, "its_activation_energy_near_300_K_eV": 0.04}}, "agreement_between_methods": {"the_level_lies": {"in the gap's lower half": "HSE06, DD-r²SCAN, HISS and r²SCAN"}, "the_lower_barrier_on_the_curves_is": {"the hole's": "HSE06, DD-r²SCAN, HISS and r²SCAN"}, "the_electron's_capture_is": {"inverted": "HSE06, DD-r²SCAN, HISS and r²SCAN"}, "the_hole's_capture_is": {"not inverted": "HSE06, HISS and r²SCAN", "inverted": "DD-r²SCAN"}, "range_of_λ_among_the_hybrids_as_percent_of_its_mean": 5}, "atoms_in_HSE06": {"orbital_that_takes_the_carrier": "By Löwdin's projections at x = 0.5 and one k-point, which can make like atoms differ, it has 39% on Mn1 (mostly d), 18% on N5 (mostly p), 10% on N4 (mostly p) and 8% on N3 (mostly p), and 3% on the half of the atoms that is furthest from the defect.", "bonds_and_near_distances_that_change_most_Å_from_+2_to_+1": ["N3–Mn1 1.877 → 1.978", "N4–Mn1 1.888 → 1.978", "N5–Mn1 1.900 → 1.978", "N6–Mn1 2.600 → 2.523", "Ga2–N4 1.994 → 1.922", "N3–Ga1 1.986 → 1.922"], "columns": "atom | place at x = 0, in Å from the defect's middle | move to x = 1, in Å | moments at x = 0 and 1, in μB | Bader charges likewise", "nearest_atoms": ["Mn1 | 0.01 0.01 -0.80 | -0.04 -0.06 -0.04 | 2.04 2.91 | 1.61 1.56", "N1 | -0.01 -0.01 0.80 | -0.02 -0.04 -0.02 | -0.49 -0.63 | -0.42 -0.48", "N2 | -0.03 -0.04 2.02 | -0.01 -0.01 0.01 | -0.34 -0.31 | -0.69 -0.81", "N3 | -0.07 1.87 -1.01 | 0.04 0.05 0.01 | 0.00 0.03 | -1.58 -1.64", "N4 | 1.57 -1.04 -0.99 | 0.10 0.01 -0.01 | -0.01 0.03 | -1.56 -1.64", "N5 | -1.60 -0.97 -0.98 | -0.13 -0.06 -0.02 | -0.04 0.03 | -1.52 -1.64", "N6 | -0.02 -0.04 -3.40 | -0.01 -0.01 0.04 | 0.00 0.00 | -1.71 -1.71", "Ga1 | 1.56 2.72 -0.25 | 0.00 0.00 -0.01 | 0.00 0.01 | 1.70 1.70", "Ga2 | 3.14 -0.05 -0.26 | 0.02 0.00 -0.01 | 0.00 0.01 | 1.69 1.70"]}, "curves_in_HSE06": {"columns": "x | Q in u½Å | the cell's energy in eV above its own minimum, of Mn_Ga–N_i(+2) | of Mn_Ga–N_i(+1). Brackets mark a point that the curve leaves out, as one charge's electrons are changing their state there or before it, and a dash one that wasn't obtained.", "points": ["-2.23 | -3.57 | 2.607 | (5.077)", "-1.66 | -2.65 | 1.408 | 3.441", "-1.11 | -1.77 | 0.610 | 2.162", "-0.55 | -0.89 | 0.149 | 1.178", "0.00 | 0.00 | 0.000 | 0.486", "0.25 | 0.40 | 0.029 | 0.273", "0.50 | 0.80 | 0.112 | 0.121", "0.75 | 1.20 | 0.247 | 0.030", "1.00 | 1.60 | 0.425 | 0.000", "1.54 | 2.46 | (0.896) | 0.138", "2.12 | 3.39 | – | 0.596", "2.73 | 4.36 | – | 1.395", "3.37 | 5.39 | – | 2.594"]}, "host_crystal": {"primitive_cell_Å": ["3.1839 0.0000 0.0000", "-1.5920 2.7574 0.0000", "0.0000 0.0000 5.1846"], "supercell_matrix": [[3, -1, 1], [-2, -3, 2], [1, -2, -2]], "nearest_image_Å": 12.6, "means_over_directions_in_r²SCAN": {"optical_permittivity": 5.43, "static_permittivity": 9.95, "mean_longitudinal_optical_phonon_meV": 91}, "masses_of_one_band_and_valley_in_HSE06": {"electron": {"density_of_states": 0.2, "harmonic_mean": 0.2}, "hole": {"density_of_states": 1.4, "harmonic_mean": 0.51}}}, "notes_on_the_results": {"notes_with_values_in_HSE06_unless_they_name_another_method": ["Mn_Ga–N_i(+2) has opposed moments, and may be a broken-symmetry stand-in for its true spin state.", "This Mn_Ga–N_i(+1) lies 0.08 eV above the lowest that was found at that charge, and so is metastable. The level between the two charges' lowest states is at 0.41 eV from the valence band's edge.", "Mn_Ga–N_i(+1) has opposed moments, and may be a broken-symmetry stand-in for its true spin state."]}, "run_times": ["HSE06 relaxation and search for lower electronic states in our DFT code, 4 runs (157 atoms): 33 to 68 s each on one H100.", "HSE06 in our DFT code: both charges' relaxations, the points of both curves, and the searches for lower electronic states (157 atoms): 255 s on one H100.", "HSE06 relaxation of the perfect supercell, and band edges in the primitive cell, in our DFT code (156 atoms): 19 s on one H200.", "HSE06 electron–phonon couplings with the band edges in our DFT code (157 atoms): 169 s on one H100.", "DD-r²SCAN in our DFT code: both charges' relaxations, the points of both curves, and the searches for lower electronic states (157 atoms): 296 s on one H100.", "DD-r²SCAN relaxation of the perfect supercell, and band edges in the primitive cell, in our DFT code (156 atoms): 17 s on one H200.", "HISS in our DFT code: both charges' relaxations, the points of both curves, and the searches for lower electronic states (157 atoms): 391 s on one H100.", "HISS relaxation of the perfect supercell, and band edges in the primitive cell, in our DFT code (156 atoms): 28 s on one H200.", "r²SCAN in our DFT code: both charges' relaxations, the points of both curves, and the searches for lower electronic states (157 atoms): 1,133 s on 32 vCPUs (Intel Xeon 6975P-C).", "r²SCAN relaxation of the perfect supercell, and band edges in the primitive cell, in our DFT code (156 atoms): 12 s on one H200."]}